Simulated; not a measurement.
{"property": "formation energy and charge levels of a defect in a 2D semiconductor or insulator", "host": "monolayer WS₂ (2H) under 2% biaxial tension", "formula": "WS2", "defect": "H on a site of S", "symbol": "H_S", "series": ["Atoms on a site of S, in monolayer WS₂ under 2% biaxial tension, with what is put in changing", "H_S in monolayer WS₂, with the biaxial strain changing"], "method": "Plane-wave PAW DFT in our DFT code, on a free-standing monolayer that repeats only in its plane, with no symmetry and no vibrations. r²SCAN+rVV10 made 75 rough relaxations in a cell of 48 sites at one k-point, from different sites, remade bonds, random moves and net spins, and from the lowest neutral shapes among 120 relaxations in a learned potential. The search had no starts from the learned potential PET-MAD. In 3,051 other cases its starts gave a neutral form over 0.1 eV (4% of a typical gap) below the other first starts' in 1.0%, and such a form of another defect in 2.4%. That test covered only neutral states. r²SCAN+rVV10 relaxed the lowest few at each charge in the main cell of 108 sites at Γ, and HSE06, which has no dispersion here, relaxed the lowest few of those, and each charge's shape at the next. r²SCAN+rVV10 also tried HSE06's lowest. rev-vdW-DF2 relaxed only r²SCAN+rVV10's lowest, or failing that HSE06's. Each of these three functionals has its own lattice, which is strained and held. Forces were brought under 0.025 eV/Å. The charges from −2 to +2 were tried. The screened hybrid is a single point on HSE06's structure. It is r²SCAN with a share of exact exchange that follows the sheet's calculated screening, from 6% at short range to 100% at long range. Spin–orbit coupling is only in the values that name it, which are single points with any moment along the normal. Each listed charge's lowest state in the main cell was tested by our DFT code's search for lower electronic states. A charged cell is corrected to a lone defect by our own form of the dielectric-slab correction (after Komsa and others, Phys. Rev. X 4, 031044), with r²SCAN+rVV10's static polarisabilities and the far atoms' potentials.", "lab_check_and_known_error": "This kind missed its lab check for levels, sites and ionisation energies, and passed it for the type of doping. The levels were measured by tunnelling in Mo and W dichalcogenides on substrates, while these sheets are free, and are themselves uncertain by 0.1 to 0.35 eV. With spin–orbit shifts added, HSE06's one-electron levels missed 21 measured depths by 0.30 eV on average (14% of the gap, against a mark of 10%), mostly by being shallower, and ordered 87% of clearly different pairs rightly. Its charge transition levels missed 12 by 0.29 eV (15%), the screened hybrid's by 0.27 (14%), and both ordered only 55% rightly. HSE06 had the measured type of doping in 24 of 26 cases, and the site, shape or spin in 10 of 14, some of them measured on thicker crystals, and two hosts' ionisation energies missed by 3% on average. Before doubtful measurements were set aside those were 25 of 29, 10 of 15 and, for three hosts, 6%. No formation energy was checked against a measurement. In r²SCAN+rVV10, and mostly in Mo and W dichalcogenides, a cell about twice as large moved formation energies and levels by 0.02 eV on average (under 1% of the mean energy or gap), though a shallow carrier's can move by 0.2. In that functional VASP repeated 49 formation energies to 0.02 eV on average (0.7% of their mean size), and 99 levels to under 0.01 eV (0.3% of the gap). In 59 cases from across this kind, a search with three times the starts found an HSE06 state that was over 0.1 eV lower (4% of a typical gap) at 10 of 195 charges, by up to 0.85 eV, though at none in a Mo or W dichalcogenide.", "definitions": "A defect counts as named while its guests stay near their sites and no other atom leaves its own by most of a bond. Other defects of the same atoms, such as swaps, weren't searched in full. Charge transition levels are thermodynamic, between the lowest shapes and spins found at each charge, and include the weakly screened energy of charging a sheet in vacuum. Of the band gaps, only the screened hybrid's and G₀W₀'s have that energy too, so a level just beyond another method's edge (a negative depth) can be inside a free sheet's gap. The screened hybrid's depths can be a few tenths of an eV too large, as its gap is mostly wider than G₀W₀'s and lacks spin–orbit coupling. A substrate or a dielectric would narrow the gap, and make donors and acceptors shallower. A carrier spreads over the cell if its mean weight on the outer half of the atoms is over 60% of that on all. A charge that is only such a carrier isn't counted, and a method that doesn't hold a charge has no value for its levels. A defect that is positive at mid-gap acts as a donor, and one that is negative as an acceptor, while a neutral one may still be a deep trap. There two charges are given where a level lies within 0.1 eV, and a neutral defect's spread carrier counts as given up. The screening length is 2π times the in-plane polarisability. One-electron levels are Kohn–Sham eigenvalues above that method's valence band, aligned by the far atoms with no charge correction. They're among the ten bands on either side of the last filled one, less those that spread over the cell. Without spin or spin–orbit coupling each holds two electrons. HSE06's solid reservoirs have r²SCAN+rVV10's cells, which are scaled to its own minimum unless they hold layers, chains or molecules. In a limit that is rich in one of the host's elements, the monolayer sets the other's, and no further compound is considered. A method in which the monolayer is unstable against its elements has no such limits. Heights count from the bent sheet, and nearest atoms are in Å from the defect's middle, with z along the normal. Moments are Hirshfeld's. A small v is a vacancy.", "notes": ["At the charge +2, r²SCAN+rVV10 didn't hold a further hole at the defect.", "In HSE06 the level to the charge -2 lies well inside the conduction band, and isn't listed."], "host_values": {"lattice_constants_Å": {"HSE06": [3.222], "r²SCAN+rVV10": [3.233], "rev-vdW-DF2": [3.237]}, "bonds_in_HSE06_Å": {"W–S": [2.41]}, "band_gap_eV": {"HSE06": 1.87, "screened hybrid": 2.42, "r²SCAN+rVV10": 1.47, "rev-vdW-DF2": 1.45, "r²SCAN+rVV10 with spin–orbit coupling": 1.43}, "valence_band_from_the_vacuum_eV": {"HSE06": -6.02, "screened hybrid": -6.32, "r²SCAN+rVV10": -5.82, "rev-vdW-DF2": -5.87, "r²SCAN+rVV10 with spin–orbit coupling": -5.79}, "static_screening_length_in_r²SCAN+rVV10_Å": 39.2, "formation_energy_eV_per_formula_unit": {"HSE06": -2.7, "r²SCAN+rVV10": -2.51, "rev-vdW-DF2": -2.45}}, "formation_energy_when_neutral_eV": {"from H₂ gas and α-S": {"HSE06": 3.09, "r²SCAN+rVV10": 3.13, "rev-vdW-DF2": 3.1}, "on the two limits": "They are lower bounds, since a guest's own compounds with the host's elements may form first, which can raise them by several eV.", "W-rich, with H from H₂ gas": {"HSE06": 1.74, "r²SCAN+rVV10": 1.88, "rev-vdW-DF2": 1.88}, "S-rich, with H from H₂ gas": {"HSE06": 3.09, "r²SCAN+rVV10": 3.13, "rev-vdW-DF2": 3.1}}, "charge_with_the_Fermi_level_at_mid_gap": {"HSE06": "0", "screened hybrid": "0", "r²SCAN+rVV10": "0", "rev-vdW-DF2": "0"}, "charges_stable_within_the_gap": {"HSE06": [1, 0, -1], "screened hybrid": [1, 0, -1]}, "charge_transition_levels": [{"transition": "(+1/0)", "from_the_vacuum_eV": {"HSE06": -5.57, "screened hybrid": -5.57, "r²SCAN+rVV10": -5.55, "rev-vdW-DF2": -5.54, "r²SCAN+rVV10 with spin–orbit coupling": -5.53}, "above_the_valence_band_eV": {"HSE06": 0.46, "screened hybrid": 0.75, "r²SCAN+rVV10": 0.26, "rev-vdW-DF2": 0.32, "r²SCAN+rVV10 with spin–orbit coupling": 0.26}, "below_the_conduction_band_eV": {"HSE06": 1.42, "screened hybrid": 1.67, "r²SCAN+rVV10": 1.21, "rev-vdW-DF2": 1.13, "r²SCAN+rVV10 with spin–orbit coupling": 1.17}}, {"transition": "(0/-1)", "from_the_vacuum_eV": {"HSE06": -4.4, "screened hybrid": -4.42, "r²SCAN+rVV10": -4.41, "rev-vdW-DF2": -4.41, "r²SCAN+rVV10 with spin–orbit coupling": -4.39}, "above_the_valence_band_eV": {"HSE06": 1.63, "screened hybrid": 1.9, "r²SCAN+rVV10": 1.4, "rev-vdW-DF2": 1.45, "r²SCAN+rVV10 with spin–orbit coupling": 1.4}, "below_the_conduction_band_eV": {"HSE06": 0.25, "screened hybrid": 0.52, "r²SCAN+rVV10": 0.07, "rev-vdW-DF2": 0.0, "r²SCAN+rVV10 with spin–orbit coupling": 0.03}}], "agreement_of_the_methods": "HSE06, r²SCAN+rVV10 and rev-vdW-DF2 agree on the sign of the formation energy from the elements, and span 0.04 eV, or 1% of the largest. HSE06, screened hybrid, r²SCAN+rVV10 and rev-vdW-DF2 agree on its charge at mid-gap. From the vacuum, the 4 functionals' (+1/0) levels span 0.03 eV, or 2% of HSE06's gap. From the vacuum, the 4 functionals' (0/-1) levels span 0.02 eV, or 1% of HSE06's gap.", "states": [{"charge": 1, "method": "HSE06", "net_spin_μB": 0, "structure": "One H lies 0.58 Å inwards from a site of S, with 3 W at 2.07 Å.", "Bader_charges_e": ["H -0.43"], "one_electron_levels_in_the_gap_eV": {"HSE06": ["1.23 (×2): empty, 61% on W, 29% on S, 10% on H"], "r²SCAN+rVV10 with spin–orbit coupling": ["0.70 (×2): empty", "0.83 (×2): empty"]}, "charge_correction_eV": 0.75, "nearest_atoms": ["H 0.00 0.00 0.92", "W 0.00 -1.82 -0.07", "W -1.57 0.91 -0.07", "W 1.57 0.91 -0.07", "S 0.00 0.00 -1.63", "S -1.58 2.74 1.50", "S 1.58 -2.74 1.50", "S 3.16 0.00 1.50", "S 1.58 2.74 1.50", "S -3.16 0.00 1.50", "S -1.58 -2.74 1.50"]}, {"charge": 0, "method": "HSE06", "net_spin_μB": 1, "structure": "One H lies 0.50 Å inwards and 0.49 Å sideways from a site of S, with 2 W at 1.92 Å. From it, that site's other neighbours are 1 W at 2.67 Å.", "largest_moments_μB": ["W 0.68"], "Bader_charges_e": ["H -0.41"], "one_electron_levels_in_the_gap_eV": {"HSE06": ["0.34: up, filled, 63% on W, 30% on S, 7% on H", "1.58: up, empty, 65% on W, 26% on S, 9% on H", "1.64: down, empty, 65% on W, 26% on S, 9% on H", "1.82: down, empty, 62% on W, 31% on S, 7% on H"], "r²SCAN+rVV10 with spin–orbit coupling": ["0.42: filled", "1.10: empty", "1.13: empty", "1.32: empty"]}, "nearest_atoms": ["H 0.00 0.00 1.00", "W -1.17 1.10 -0.05", "W 0.37 -1.56 -0.04", "W 2.09 1.20 -0.15", "S 0.44 0.25 -1.61", "S -2.76 0.22 1.52", "S -1.19 -2.50 1.52", "S -1.14 2.95 1.50", "S 1.99 -2.47 1.50", "S 3.60 0.27 1.47", "S 2.04 2.98 1.47", "W -2.79 -1.61 -0.04"]}, {"charge": -1, "method": "HSE06", "net_spin_μB": 2, "structure": "One H lies 0.61 Å inwards and 0.34 Å sideways from a site of S, with 2 W at 1.94 and 1.96 Å. From it, that site's other neighbours are 1 W at 2.44 Å.", "largest_moments_μB": ["W 0.70", "W 0.51", "W 0.50", "W -0.06"], "Bader_charges_e": ["H -0.39"], "one_electron_levels_in_the_gap_eV": {"HSE06": ["0.69: up, filled, 63% on W, 28% on S, 8% on H", "0.92: up, filled, 62% on W, 27% on S, 11% on H", "0.11: down, filled, 59% on W, 41% on S"], "r²SCAN+rVV10 with spin–orbit coupling": ["0.76: filled", "0.97: filled"]}, "charge_correction_eV": 0.75, "nearest_atoms": ["H 0.00 0.00 0.87", "W -1.30 1.07 -0.10", "W 0.29 -1.67 -0.10", "W 1.93 1.11 -0.13", "S 0.31 0.17 -1.65", "S -2.87 0.16 1.49", "S -1.29 -2.58 1.49", "S 1.87 -2.56 1.49", "S -1.27 2.89 1.49", "S 3.46 0.18 1.48", "S 1.89 2.90 1.48", "W -2.92 -1.69 -0.04"], "next_states_found": [{"higher_by_eV": {"HSE06": 0.08}, "net_spin_μB": 0, "structure": "One H lies 0.57 Å inwards and 0.48 Å sideways from a site of S, with 2 W at 1.93 Å. From it, that site's other neighbours are 1 W at 2.61 Å. Its moments are opposed (a broken-symmetry state), so this isn't a true gap between multiplets."}, {"higher_by_eV": {"HSE06": 0.11}, "net_spin_μB": 0, "structure": "One H lies 0.52 Å inwards and 0.53 Å sideways from a site of S, with 2 W at 1.77 and 2.25 Å. From it, that site's other neighbours are 1 W at 2.47 Å."}]}], "run_times": ["r²SCAN+rVV10 single point in our DFT code (48 atoms): 14 s on 4 vCPUs (AMD EPYC).", "r²SCAN+rVV10 rough relaxations of the search, up to eight in turn, in our DFT code, 20 runs (48 atoms): 57 to 1,245 s each on 4 vCPUs (AMD EPYC 9755).", "relaxations with a learned potential, and not DFT (48 atoms): 3 s on one shared H100.", "r²SCAN+rVV10 single point in our DFT code, 5 runs (108 atoms): 74 to 159 s each on 16 vCPUs (AMD EPYC 9755, Intel Xeon).", "r²SCAN+rVV10 relaxation in our DFT code, 9 runs (108 atoms): 56 to 573 s each on 16 vCPUs (AMD EPYC 9755, Intel Xeon 6975P-C).", "HSE06 single point in our DFT code (108 atoms): 10 s on one H200.", "HSE06 relaxation in our DFT code, 11 runs (108 atoms): 14 to 39 s each on one H100.", "HSE06 search for a lower electronic state in our DFT code, 4 runs (108 atoms): 46 to 52 s each on one H100.", "r²SCAN+rVV10 search for a lower electronic state in our DFT code, 4 runs (108 atoms): 282 to 822 s each on 16 vCPUs (AMD EPYC 9755, Intel Xeon 6975P-C).", "screened hybrid single point in our DFT code (108 atoms): 886 s on 16 vCPUs (AMD EPYC 9755).", "screened hybrid single point with a search for a lower electronic state in our DFT code, 4 runs (108 atoms): 43 to 142 s each on one H100.", "rev-vdW-DF2 single point in our DFT code (108 atoms): 44 s on 16 vCPUs (Intel Xeon).", "rev-vdW-DF2 relaxation with a search for a lower electronic state in our DFT code, 4 runs (108 atoms): 93 to 543 s each on 16 vCPUs (AMD EPYC 9755).", "r²SCAN+rVV10 spin–orbit single point in our DFT code (108 atoms): 17 s on one H100.", "r²SCAN+rVV10 spin–orbit single point with a search for a lower electronic state in our DFT code, 3 runs (108 atoms): 19 to 43 s each on one H100."]}